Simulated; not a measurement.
{"formula": "Mn3B2", "space_group": "P4/mbm", "property": "a calculation that gave no result", "of": {"calculation": "magnetocrystalline anisotropy", "settings": {"functional": "r2SCAN", "self-consistent": false}}, "method": {"name": "magnetocrystalline anisotropy, for the crystal as relaxed in r²SCAN", "program": "dft"}, "notes": ["The remaining notes are on the crystal's structure and ground state.", "r²SCAN can give a metal moments that are too large, or that the real one lacks, and can choose the wrong order."], "structure": {"cell": {"a": 5.468, "c": 2.959}, "sites": [["Mn", "2a", 0, 0, 0], ["Mn", "4h", 0.1726, 0.6726, 0.5], ["B", "4g", 0.3824, 0.8824, 0]], "relaxed_in": "r²SCAN", "starting_structure": "a calculated one from the Open Quantum Materials Database"}, "ground_state": {"method": "r²SCAN", "program": "dft", "energy_above_hull_meV_per_atom": 78, "magnetic_order": "ferromagnetic"}, "notes_on_the_results": {"notes": ["The anisotropy is not settled, since the spins' response to spin–orbit coupling comes out unstable. An unstable response may be the method's fault, or the calculated collinear order may be no minimum."]}, "run_times": {"this_calculation": ["r²SCAN single point with force-theorem magnetic anisotropy, stopped by an error, 3 runs (10 atoms, 500 k-points, spin-polarised): 25 to 54 s each on 16 vCPUs (AMD EPYC), summing to 1.8 min."]}}